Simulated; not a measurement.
{"formula": "Ba6AgTe2I3", "space_group": "C2/m", "property": "orbital make-up of the electronic states", "method": {"name": "r²SCAN+rVV10, with Löwdin's projections of the states", "program": "our DFT code", "known_error": "In our tests on 61 crystals, our DFT code and VASP agreed within 0.05 eV on a centre and 1 point on a share nine times in ten, but another choice of orbitals often changes a share by 10 to 60% of itself, and typically moves a centre by 0.1 eV, or by 0.3 for an early metal's d and 0.7 for a metal's p."}, "notes": ["Our DFT code projects the states on free atoms' orbitals, made orthogonal by Löwdin's method, and our own script averages over energy, so counts and shares are approximate.", "A shell's centre is the mean energy of the middle 80% of its filled states, over all its element's atoms, and its marks are the means around their 10% and 90% points. Its count includes its share of the bonds, so a formally empty shell has one too.", "Energies are from the Fermi level, and states are counted down to −12 eV, or −17 for Ba 5p, Te 5s, Te 5p and I 5p. A shell may have gaps between its marks, so its centre is a mean and needn't be a level. Weight in a distant band can pull a mark far out, and the centre too.", "Densities of states are of both spins, and are converged to about 5%, except beside narrow peaks and in dips. Those at the Fermi level are averaged over about 0.1 eV, so beside a steep edge they take in its tail.", "The rest of the states lies in shells that aren't named, such as most elements' outer s, or in no orbital, as between the atoms. Most metals' empty p shells aren't projected on, so their neighbours' counts and shares take in part of that weight.", "The empty d shell of Ba is projected on for the shares, and not for the counts.", "The d shell of Ba is wide enough to take in part of the neighbours' states, so its weight at the Fermi level can be too high.", "These states are calculated without spin–orbit coupling, which would split Ba 5p, I 5p and Te 5p.", "The remaining notes are on the crystal's structure and ground state.", "r²SCAN+rVV10 can give a metal moments that are too large, or that the real one lacks, and can choose the wrong order."], "values": {"filled_shells": {"Ag 4d": {"electrons_per_atom": 9.9, "centre_eV": -4.92, "lower_mark_eV": -5.0, "upper_mark_eV": -4.9}, "Ba 5p": {"electrons_per_atom": 6.0, "centre_eV": -14.9, "lower_mark_eV": -15.2, "upper_mark_eV": -14.6}, "Te 5s": {"electrons_per_atom": 1.9, "centre_eV": -11.7, "lower_mark_eV": -12.9, "upper_mark_eV": -11.6}, "Te 5p": {"electrons_per_atom": 5.4, "centre_eV": -3.43, "lower_mark_eV": -3.8, "upper_mark_eV": -3.2}, "I 5p": {"electrons_per_atom": 5.7, "centre_eV": -5.41, "lower_mark_eV": -5.7, "upper_mark_eV": -5.1}}, "states_at_the_fermi_level_per_eV_per_atom": 0.32, "mean_states_per_eV_per_atom_in_ranges_from_the_fermi_level": {"−1.5 to 0 eV": 0.22, "−0.3 to 0 eV": 0.29, "0 to 0.3 eV": 0.51, "0 to 1.5 eV": 0.76}, "shares_at_the_fermi_level_percent": {"Ba 5d": 84, "Te 5p": 2, "I 5p": 2, "Ag 4d": 1, "the rest": 12}, "states_at_the_fermi_level_per_eV_per_atom_of_its_element": {"Ag 4d": 0.036, "Ba 5d": 0.53, "Te 5s": 0.002, "Te 5p": 0.038, "I 5p": 0.02}}, "structure": {"cell": {"a": 8.617, "b": 14.889, "c": 8.512, "beta": 109.64}, "sites": [["Ag", "2a", 0, 0, 0], ["Ba", "4i", 0.244, 0, 0.7675], ["Ba", "8j", 0.2358, 0.161, 0.2256], ["Te", "4g", 0, 0.3348, 0], ["I", "2d", 0, 0.5, 0.5], ["I", "4h", 0, 0.1754, 0.5]], "relaxed_in": "r²SCAN+rVV10", "starting_structure": "a calculated one from the Alexandria database"}, "ground_state": {"method": "r²SCAN+rVV10", "program": "our DFT code", "energy_above_hull_meV_per_atom": 22, "magnetic_order": "antiferromagnetic"}, "notes_on_the_results": {"notes": ["Within 1.5 eV of the Fermi level the density of states, per eV and atom and averaged over about 0.1 eV, is highest (0.93) at +1.05 eV. Unaveraged, it is under 0.002, as in a gap or a very light band, from about −2.03 to −0.63 eV."]}, "run_times": {"this_property": ["Our DFT code, r²SCAN+rVV10 single point with density of states, 2 runs (24 atoms, 75 k-points, 324-point k-mesh for the density of states, spin-polarised): 5.9 to 14 min each on 16 vCPUs.", "Of these, the runs added for the analysis of the shells (methods run: r²SCAN+rVV10) used 3.7 vCPU-hours.", "Of these, the runs added for the analysis of the Fermi level (methods run: r²SCAN+rVV10) used 94 vCPU-minutes.", "A calculation may also rest on runs that weren't added for it."]}}